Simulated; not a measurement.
{"formula": "BaCo(SO4)2", "space_group": "P-1", "property": "magnetic ground state among collinear orders", "method": {"name": "r²SCAN+U (U = 2.3 eV on Co)", "program": "dft", "known_error": "On oxides and halides with a U in our tests, it told rightly whether a magnet has a net moment or is an antiferromagnet in 158 of 184, missed measured ordered moments by 0.3 μB on average, and gave an order to 10 of 11 that really have none. Its competing phases and elements may have used one too. Put on one zero, their energies agreed within 0.13 meV per atom in nine of ten, but about one magnetic run in fifty ended in another state."}, "notes": ["The moments are spins alone, and a site's is that within a sphere whose radius is about 0.4 of its atom's shortest bond.", "The crystal's structure is within 0.1 Å of space group C2/m.", "In our tests on oxides, the gap in r²SCAN with a U missed measured ones by 0.5 eV on average, and was about as often too wide as too narrow.", "With a U, an order of the d orbitals can distort a crystal far more than it really does."], "caution": "Some of these results are doubtful; see the notes after them.", "structure": {"cell": {"a": 4.86, "b": 4.881, "c": 7.813, "alpha": 85.57, "beta": 85.09, "gamma": 65.11}, "sites": [["Ba", "1a", 0, 0, 0], ["Co", "1b", 0, 0, 0.5], ["S", "2i", 0.3742, 0.3754, 0.2905], ["O", "2i", 0.2396, 0.7107, 0.301], ["O", "2i", 0.2464, 0.2435, 0.4308], ["O", "2i", 0.2909, 0.7442, 0.6984], ["O", "2i", 0.3183, 0.3111, 0.1167]], "relaxed_in": "r²SCAN+U (U = 2.3 eV on Co)", "starting_structure": "a calculated one, made by putting other elements into a structure from the Materials Project or the Crystallography Open Database and relaxing it with the learned potential PET-OMat"}, "values": {"magnetic_order": "antiferromagnetic", "kind_of_order_is_decided_in_this_method": true, "net_moment_μB_per_formula_unit": 0.0, "site_moments_μB": {"Co": [2.63, -2.63]}, "list_of_orders": [{"order": "the ground state's order (spins opposed in all of the Co–Co pairs at 4.86 Å, none at 4.88 Å and all at 7.81 Å)", "energy_meV_per_magnetic_atom": -1.6}, {"order": "spins opposed in all of the Co–Co pairs at 4.86 Å, none at 4.88 Å and none at 7.81 Å", "energy_meV_per_magnetic_atom": -1.6}, {"order": "spins opposed in none of the Co–Co pairs at 4.86 Å, all at 4.88 Å and all at 7.81 Å", "energy_meV_per_magnetic_atom": -1.6}, {"order": "spins opposed in none of the Co–Co pairs at 4.86 Å, all at 4.88 Å and none at 7.81 Å", "energy_meV_per_magnetic_atom": -1.6}, {"order": "parallel spins", "energy_meV_per_magnetic_atom": 0}]}, "ground_state": {"method": "r²SCAN+U", "program": "dft", "energy_above_hull_meV_per_atom": 19}, "notes_on_the_results": {"notes": ["By their coarse meshes of k-points, the list's energies can be several meV off.", "The crystal's relaxation began in space group C2/m with 12 atoms in the primitive cell, and didn't keep that symmetry.", "Spins are opposed in all of the Co–Co pairs at 4.86 Å and in none at 4.88 Å. The spins form alternating (101) layers, 3.9 Å apart.", "This is the lowest state found from nine collinear starts. The list's distances and energies, per Co, are from rougher runs with fewer k-points, on the structure relaxed from parallel spins. With the full k-points, and relaxed only where that promised a gain, this state lies 1.6 meV per Co below parallel spins. Relaxing this order promised next to no gain, so its structure is the one to which the parallel start relaxed. The list leaves out further states, from 0.0 up.", "The electrons with a U may settle in several states, and this is the lowest that a search found in this cell. The orbitals with a U have less symmetry than the starting structure, and the atoms were free to follow."]}}